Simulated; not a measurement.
{"formula": "C9H14ClN3O3", "space_group": "P2_1", "property": "Bader charges", "method": {"name": "r²SCAN+rVV10, with Bader's analysis of the density", "program": "our DFT code", "known_error": "In our tests on over 100 crystals, our DFT code's and VASP's mean charges of an element differed by 0.01 e in the median, and by about 0.3 e at most, in perchlorates, where our DFT code's match a calculation with all the electrons."}, "notes": ["Sites are numbered by element in the order of the structure's list, and are given only where an element's atoms differ by 0.05 e or more.", "A Bader charge is not an oxidation state: in a salt it's usually smaller, and in an alloy it also counts how the atoms share the space.", "Our own script averages the atoms' charges, and gives any maximum of the density on a bond between two like atoms of a non-metal or metalloid to those atoms.", "The remaining notes are on the crystal's structure and ground state.", "In a crystal of molecules, the gap in r²SCAN+rVV10 was typically 35 to 45% narrower than by G₀W₀ in our tests."], "structure": {"cell": {"a": 5.331, "b": 11.935, "c": 8.509, "beta": 105.47}, "sites": [["C", "2a", 0.0105, 0, 0.1817], ["C", "2a", 0.0139, 0.2327, 0.142], ["C", "2a", 0.0914, 0.4854, 0.4713], ["C", "2a", 0.1133, 0.5886, 0.3704], ["C", "2a", 0.1283, 0.6831, 0.7668], ["C", "2a", 0.1589, 0.1629, 0.0645], ["C", "2a", 0.2737, 0.5141, 0.6376], ["C", "2a", 0.3981, 0.618, 0.4376], ["C", "2a", 0.4708, 0.7393, 0.4233], ["H", "2a", -0.0119, 0.6572, 0.3898], ["H", "2a", 0.0124, 0.3224, 0.1256], ["H", "2a", 0.0661, 0.57, 0.2408], ["H", "2a", 0.1054, 0.9658, 0.523], ["H", "2a", 0.1692, 0.4127, 0.4221], ["H", "2a", 0.2521, 0.7308, 0.7094], ["H", "2a", 0.2484, -0.0008, 0.0249], ["H", "2a", 0.2759, 0.8084, 0.22], ["H", "2a", 0.3653, 0.4411, 0.7069], ["H", "2a", 0.3331, 0.2846, 0.9664], ["H", "2a", 0.3538, 0.7947, 0.4788], ["H", "2a", 0.3245, 0.2515, 0.511], ["H", "2a", 0.4031, 0.1475, 0.9182], ["H", "2a", 0.5151, 0.5654, 0.3787], ["O", "2a", 0.0175, 0.8985, 0.2055], ["O", "2a", 0.4374, 0.7658, 0.2568], ["O", "2a", 0.4612, 0.5878, 0.6099], ["N", "2a", 0.1281, 0.5706, 0.7443], ["N", "2a", 0.1397, 0.0503, 0.0819], ["N", "2a", 0.3065, 0.2006, 0.975], ["Cl", "2a", 0.4866, 0.9471, 0.8871]], "relaxed_in": "r²SCAN+rVV10", "starting_structure": "a measured one from the Crystallography Open Database"}, "values": {"mean_charges_e": {"C": 0.61, "H": 0.2, "O": -1.18, "N": -1.32, "Cl": -0.78}, "charges_of_unlike_sites_e": {"C1": 2.01, "C2": 0.08, "C3": 0.01, "C4": 0.01, "C5": 0.44, "C6": 1.17, "C7": 0.83, "C8": 0.43, "C9": 0.55, "H1": 0.01, "H2": 0.13, "H3": 0.05, "H4": 0.05, "H5": 0.03, "H6": 0.15, "H7": 0.52, "H8": 0.63, "H9": 0.12, "H10": 0.51, "H11": 0.01, "H12": 0.01, "H13": 0.5, "H14": 0.06, "O1": -1.25, "O2": -1.19, "O3": -1.12, "N1": -1.29, "N2": -1.35, "N3": -1.31}, "mean_basin_volumes_Å3": {"C": 7.5, "H": 5.2, "O": 15.3, "N": 12.8, "Cl": 35.0}}, "ground_state": {"method": "r²SCAN+rVV10", "program": "our DFT code", "energy_above_hull_meV_per_atom": 179, "magnetic_order": "none"}, "run_times": {"this_property": ["Our DFT code, r²SCAN+rVV10 single point with Bader charges (60 atoms, 84 k-points): 56 s on 16 vCPUs (Intel Xeon)."]}}